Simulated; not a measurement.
{"series": "Responses to fields and strains: HfO2 with 2 X on cation sites, 1 Si on cation sites and 1 anion vacancy, in a cell of 32 formula units, stress-free", "what_changes": "the element X", "about": "These values are gathered from the members' own records, and the series may have further members that aren't given here. A pair of members is compared in the methods that have both. The methods disagree on it if two put it in opposite orders, each by more than any stated margin, and it's otherwise too close to tell if one is within that margin. Signs are counted likewise. A percentage is null where the mean size is within the margin. Agreement between methods doesn't show that they're right.", "quantities": [{"quantity": "the polar phase's mean static permittivity", "methods_and_checks": ["DFT, for one domain at 0 K, from structures that the learned potential PET-MAD proposed. Each functional has its own relaxations. Against measurements, the static permittivity of stress-free cells in r²SCAN+rVV10 had errors of −31 to +145% (8 values) in HfO2 and its alloys and −11 to +27% (6 values) in ZrO2 and its alloys."], "members": [{"member": "Al", "note": "In HSE06 the polar cell lies 26% of the way from the pure phase to the tetragonal phase, so its piezoelectric constants can be far from an undistorted one's.", "r²SCAN+rVV10": 26.0, "r²SCAN": 26.4, "PBEsol": 27.2, "LDA": 26.1, "HSE06": 25.4}, {"member": "Y", "r²SCAN+rVV10": 21.5, "r²SCAN": 21.9, "PBEsol": 22.7, "LDA": 22.1, "HSE06": 21.0}, {"member": "La", "note": "Its own record lists a doubt. Of two searches for the stress-free polar phase, before any neutral vacancy was added, the less distorted cell was kept, which lay 11% of the way to another phase or variant. The other, at 39%, was 2 meV per formula unit lower in r²SCAN+rVV10.", "r²SCAN+rVV10": 22.3, "r²SCAN": 23.1, "PBEsol": 23.7, "LDA": 22.5, "HSE06": 22.5}, {"member": "Gd", "r²SCAN+rVV10": 22.0, "r²SCAN": 22.3, "PBEsol": 23.2, "LDA": 22.7, "HSE06": 21.5}], "agreement": {"margin": 0.3, "all methods": {"on_each_member's_sign": {"agree": 4, "disagree": 0}, "on_each_pair's_order": {"agree": 5, "disagree": 0, "too_close_to_tell": 1}}, "r²SCAN against r²SCAN+rVV10": {"on_each_member's_sign": {"agree": 4, "disagree": 0}, "on_each_pair's_order": {"agree": 5, "disagree": 0, "too_close_to_tell": 1}, "mean_difference": 0.475, "mean_absolute_difference_as_percent_of_the_mean_size": 2.1, "mean_absolute_difference_in_changes_between_members_as_percent_of_their_mean_size": 10.9}, "PBEsol against r²SCAN+rVV10": {"on_each_member's_sign": {"agree": 4, "disagree": 0}, "on_each_pair's_order": {"agree": 5, "disagree": 0, "too_close_to_tell": 1}, "mean_difference": 1.25, "mean_absolute_difference_as_percent_of_the_mean_size": 5.4, "mean_absolute_difference_in_changes_between_members_as_percent_of_their_mean_size": 4.3}, "LDA against r²SCAN+rVV10": {"on_each_member's_sign": {"agree": 4, "disagree": 0}, "on_each_pair's_order": {"agree": 5, "disagree": 0, "too_close_to_tell": 1}, "mean_difference": 0.4, "mean_absolute_difference_as_percent_of_the_mean_size": 1.7, "mean_absolute_difference_in_changes_between_members_as_percent_of_their_mean_size": 15.9}, "HSE06 against r²SCAN+rVV10": {"on_each_member's_sign": {"agree": 4, "disagree": 0}, "on_each_pair's_order": {"agree": 5, "disagree": 0, "too_close_to_tell": 1}, "mean_difference": -0.35, "mean_absolute_difference_as_percent_of_the_mean_size": 2.0, "mean_absolute_difference_in_changes_between_members_as_percent_of_their_mean_size": 17.4}}}, {"quantity": "the polar phase's e33, in C/m²", "methods_and_checks": ["DFT, for one domain at 0 K, from structures that the learned potential PET-MAD proposed. Each functional has its own relaxations. Signs are for an axis along the polarisation, as counted from the fluorite structure. This quantity wasn't checked against measurements in HfO2 or ZrO2."], "members": [{"member": "Al", "note": "In HSE06 the polar cell lies 26% of the way from the pure phase to the tetragonal phase, so its piezoelectric constants can be far from an undistorted one's.", "r²SCAN+rVV10": -1.66, "r²SCAN": -1.62, "PBEsol": -1.43, "LDA": -1.36, "HSE06": -1.7}, {"member": "Y", "r²SCAN+rVV10": -0.85, "r²SCAN": -0.83, "PBEsol": -0.83, "LDA": -0.83, "HSE06": -0.88}, {"member": "La", "note": "Its own record lists a doubt. Of two searches for the stress-free polar phase, before any neutral vacancy was added, the less distorted cell was kept, which lay 11% of the way to another phase or variant. The other, at 39%, was 2 meV per formula unit lower in r²SCAN+rVV10.", "r²SCAN+rVV10": -1.22, "r²SCAN": -1.15, "PBEsol": -1.15, "LDA": -1.27, "HSE06": -1.2}, {"member": "Gd", "r²SCAN+rVV10": -0.81, "r²SCAN": -0.81, "PBEsol": -0.8, "LDA": -0.75, "HSE06": -0.86}], "agreement": {"margin": 0.015, "all methods": {"on_each_member's_sign": {"agree": 4, "disagree": 0}, "on_each_pair's_order": {"agree": 6, "disagree": 0}}, "r²SCAN against r²SCAN+rVV10": {"on_each_member's_sign": {"agree": 4, "disagree": 0}, "on_each_pair's_order": {"agree": 6, "disagree": 0}, "mean_difference": 0.0325, "mean_absolute_difference_as_percent_of_the_mean_size": 2.9, "mean_absolute_difference_in_changes_between_members_as_percent_of_their_mean_size": 7.9}, "PBEsol against r²SCAN+rVV10": {"on_each_member's_sign": {"agree": 4, "disagree": 0}, "on_each_pair's_order": {"agree": 6, "disagree": 0}, "mean_difference": 0.0825, "mean_absolute_difference_as_percent_of_the_mean_size": 7.3, "mean_absolute_difference_in_changes_between_members_as_percent_of_their_mean_size": 24.3}, "LDA against r²SCAN+rVV10": {"on_each_member's_sign": {"agree": 4, "disagree": 0}, "on_each_pair's_order": {"agree": 6, "disagree": 0}, "mean_difference": 0.0825, "mean_absolute_difference_as_percent_of_the_mean_size": 9.5, "mean_absolute_difference_in_changes_between_members_as_percent_of_their_mean_size": 37.3}, "HSE06 against r²SCAN+rVV10": {"on_each_member's_sign": {"agree": 4, "disagree": 0}, "on_each_pair's_order": {"agree": 6, "disagree": 0}, "mean_difference": -0.025, "mean_absolute_difference_as_percent_of_the_mean_size": 3.1, "mean_absolute_difference_in_changes_between_members_as_percent_of_their_mean_size": 7.5}}}, {"quantity": "the polar phase's d33 with its plane clamped, in pm/V", "methods_and_checks": ["DFT, for one domain at 0 K, from structures that the learned potential PET-MAD proposed. Each functional has its own relaxations. Signs are for an axis along the polarisation, as counted from the fluorite structure. This quantity wasn't checked against measurements in HfO2 or ZrO2."], "members": [{"member": "Al", "note": "In HSE06 the polar cell lies 26% of the way from the pure phase to the tetragonal phase, so its piezoelectric constants can be far from an undistorted one's. The polar phase's softest strain has a modulus of 19 GPa in r²SCAN+rVV10, 17 GPa in r²SCAN, 21 GPa in PBEsol, 32 GPa in LDA and 14 GPa in HSE06, so the constants d that involve it are uncertain.", "r²SCAN+rVV10": -6.04, "r²SCAN": -4.6, "PBEsol": -4.54, "LDA": -3.93, "HSE06": -4.25}, {"member": "Y", "r²SCAN+rVV10": -2.06, "r²SCAN": -2.04, "PBEsol": -2.12, "LDA": -1.9, "HSE06": -2.16}, {"member": "La", "note": "Its own record lists a doubt. Of two searches for the stress-free polar phase, before any neutral vacancy was added, the less distorted cell was kept, which lay 11% of the way to another phase or variant. The other, at 39%, was 2 meV per formula unit lower in r²SCAN+rVV10.", "r²SCAN+rVV10": -3.29, "r²SCAN": -3.12, "PBEsol": -3.22, "LDA": -3.41, "HSE06": -3.2}, {"member": "Gd", "r²SCAN+rVV10": -1.9, "r²SCAN": -1.97, "PBEsol": -1.97, "LDA": -1.53, "HSE06": -2.1}], "agreement": {"margin": 0.05, "all methods": {"on_each_member's_sign": {"agree": 4, "disagree": 0}, "on_each_pair's_order": {"agree": 6, "disagree": 0}}, "r²SCAN against r²SCAN+rVV10": {"on_each_member's_sign": {"agree": 4, "disagree": 0}, "on_each_pair's_order": {"agree": 6, "disagree": 0}, "mean_difference": 0.39, "mean_absolute_difference_as_percent_of_the_mean_size": 12.8, "mean_absolute_difference_in_changes_between_members_as_percent_of_their_mean_size": 34.3}, "PBEsol against r²SCAN+rVV10": {"on_each_member's_sign": {"agree": 4, "disagree": 0}, "on_each_pair's_order": {"agree": 6, "disagree": 0}, "mean_difference": 0.36, "mean_absolute_difference_as_percent_of_the_mean_size": 12.8, "mean_absolute_difference_in_changes_between_members_as_percent_of_their_mean_size": 35.5}, "LDA against r²SCAN+rVV10": {"on_each_member's_sign": {"agree": 4, "disagree": 0}, "on_each_pair's_order": {"agree": 6, "disagree": 0}, "mean_difference": 0.63, "mean_absolute_difference_as_percent_of_the_mean_size": 20.8, "mean_absolute_difference_in_changes_between_members_as_percent_of_their_mean_size": 50.5}, "HSE06 against r²SCAN+rVV10": {"on_each_member's_sign": {"agree": 4, "disagree": 0}, "on_each_pair's_order": {"agree": 6, "disagree": 0}, "mean_difference": 0.395, "mean_absolute_difference_as_percent_of_the_mean_size": 16.4, "mean_absolute_difference_in_changes_between_members_as_percent_of_their_mean_size": 45.1}}}, {"quantity": "the tetragonal phase's mean static permittivity", "methods_and_checks": ["DFT, for one domain at 0 K, from structures that the learned potential PET-MAD proposed. Each functional has its own relaxations. Against measurements, the static permittivity of stress-free cells in r²SCAN+rVV10 had errors of −31 to +145% (8 values) in HfO2 and its alloys and −11 to +27% (6 values) in ZrO2 and its alloys."], "members": [{"member": "Al", "note": "In every method the tetragonal cell has distorted with the cell's own period, and only 35 to 39% of the Hf and Zr that could have eight bonds keep them. That can halve its permittivity.", "r²SCAN+rVV10": 28.5, "r²SCAN": 29.4, "PBEsol": 30.8, "LDA": 27.6, "HSE06": 28.8}, {"member": "Y", "note": "In r²SCAN and HSE06 the tetragonal cell has distorted with the cell's own period, and only 43 to 47% of the Hf and Zr that could have eight bonds keep them. That can halve its permittivity. The other methods are in a less distorted form. The tetragonal phase's atoms moved further after its cell was relaxed, which leaves a stress of 1.8 GPa in r²SCAN.", "r²SCAN+rVV10": 38.6, "r²SCAN": 33.1, "PBEsol": 41.2, "LDA": 34.6, "HSE06": 29.2}, {"member": "La", "note": "In every method the tetragonal cell has distorted with the cell's own period, and only 47 to 63% of the Hf and Zr that could have eight bonds keep them. That can halve its permittivity. In r²SCAN+rVV10 the tetragonal cell would deform if it were wholly free, so its permittivity is only that of a held cell. The other methods weren't tested for that. The tetragonal phase's ions don't respond linearly to fields of ±1 MV/cm in r²SCAN+rVV10, so its linear values may hold only for much smaller ones.", "PBEsol": 66.9, "LDA": 33.0, "HSE06": 33.2}, {"member": "Gd", "note": "In r²SCAN+rVV10, r²SCAN and HSE06 the tetragonal cell has distorted with the cell's own period, and only 35 to 55% of the Hf and Zr that could have eight bonds keep them. That can halve its permittivity. The other methods are in a less distorted form. In r²SCAN+rVV10 the tetragonal cell would deform if it were wholly free, so its permittivity is only that of a held cell. The other methods weren't tested for that. The tetragonal phase's atoms moved further after its cell was relaxed, which leaves a stress of 1.1 GPa in r²SCAN+rVV10.", "PBEsol": 42.7, "LDA": 35.8, "HSE06": 29.2}]}, {"quantity": "the monoclinic phase's mean static permittivity", "methods_and_checks": ["DFT, for one domain at 0 K, from structures that the learned potential PET-MAD proposed. Each functional has its own relaxations. Against measurements, the static permittivity of stress-free cells in r²SCAN+rVV10 had errors of −31 to +145% (8 values) in HfO2 and its alloys and −11 to +27% (6 values) in ZrO2 and its alloys."], "members": [{"member": "Al", "r²SCAN+rVV10": 16.9, "r²SCAN": 17.2, "PBEsol": 18.8, "LDA": 17.0, "HSE06": 16.7}, {"member": "Y", "r²SCAN+rVV10": 17.1, "r²SCAN": 17.5, "PBEsol": 18.1, "LDA": 17.3, "HSE06": 16.9}, {"member": "La", "r²SCAN+rVV10": 18.2, "r²SCAN": 18.6, "PBEsol": 19.0, "LDA": 18.1, "HSE06": 17.8}, {"member": "Gd", "r²SCAN+rVV10": 17.4, "r²SCAN": 17.8, "PBEsol": 18.4, "LDA": 17.5, "HSE06": 17.3}], "agreement": {"margin": 0.2, "all methods": {"on_each_member's_sign": {"agree": 4, "disagree": 0}, "on_each_pair's_order": {"agree": 2, "disagree": 2, "too_close_to_tell": 2}}, "r²SCAN against r²SCAN+rVV10": {"on_each_member's_sign": {"agree": 4, "disagree": 0}, "on_each_pair's_order": {"agree": 5, "disagree": 0, "too_close_to_tell": 1}, "mean_difference": 0.375, "mean_absolute_difference_as_percent_of_the_mean_size": 2.2, "mean_absolute_difference_in_changes_between_members_as_percent_of_their_mean_size": 7.1}, "PBEsol against r²SCAN+rVV10": {"on_each_member's_sign": {"agree": 4, "disagree": 0}, "on_each_pair's_order": {"agree": 3, "disagree": 1, "too_close_to_tell": 2}, "mean_difference": 1.18, "mean_absolute_difference_as_percent_of_the_mean_size": 6.8, "mean_absolute_difference_in_changes_between_members_as_percent_of_their_mean_size": 78.6}, "LDA against r²SCAN+rVV10": {"on_each_member's_sign": {"agree": 4, "disagree": 0}, "on_each_pair's_order": {"agree": 4, "disagree": 0, "too_close_to_tell": 2}, "mean_difference": 0.075, "mean_absolute_difference_as_percent_of_the_mean_size": 0.7, "mean_absolute_difference_in_changes_between_members_as_percent_of_their_mean_size": 21.4}, "HSE06 against r²SCAN+rVV10": {"on_each_member's_sign": {"agree": 4, "disagree": 0}, "on_each_pair's_order": {"agree": 5, "disagree": 0, "too_close_to_tell": 1}, "mean_difference": -0.225, "mean_absolute_difference_as_percent_of_the_mean_size": 1.3, "mean_absolute_difference_in_changes_between_members_as_percent_of_their_mean_size": 21.4}}}]}